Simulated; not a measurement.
{"material": "A free film of monoclinic (P2₁/c) Hf0.5Zr0.5O2 with (100) faces, 6 layers of cations thick, in a 1×2 cell, at its crystal's own lattice, bare", "series": ["A free film of monoclinic (P2₁/c) Hf0.5Zr0.5O2 with (100) faces, 6 layers of cations thick, at its crystal's own lattice, bare. What changes is the cell, in which a larger one allows more reconstructions.", "A free film of a compound in the phase monoclinic (P2₁/c) with (100) faces, 6 layers of cations thick, in a 1×2 cell, at its crystal's own lattice, bare. What changes is the compound."], "method": "Plane-wave PAW DFT in VASP 6.6.1, with static nuclei and a 600 eV cutoff, on a neutral periodic film of Hf12Zr12O48 with 14 Å of vacuum and a dipole correction. It was cut from the crystal's r²SCAN+rVV10 structure (indexed on a cell of 5.107, 5.209 and 5.268 Å at 90.0°, 99.2° and 90.0°), with a face of 5.209 × 10.537 Å at 90.0°. Hf and Zr fill alternate planes, which cross the film. Energies are on a 2×1 k-mesh that is shifted off Γ. Levels are on a 2×1 one with Γ, which can miss a band's edge, and so are HSE06's energies, as differences from r²SCAN+rVV10's. One-shot HSE06 is HSE06's energy and levels on r²SCAN+rVV10's orbitals, without self-consistency. There is no vibrational energy, substrate or electrode. The learned potential PET-MAD, with an electrostatic term of ours, relaxed 297 arrangements of a face on 1 cut between the layers of cations, with the inside held, and then 38 whole films. With its steps, r²SCAN+rVV10 relaxed 3 structures, and this is the lowest that keeps the phase. The others ended +0.24 and +0.25 eV from it. No larger cell was searched, and no other phase unless the film fell into it. Every atom was free, with no symmetry. The other functionals' values are single points on that structure and on its crystal's. By our own marks, a film keeps its phase if at most a twentieth of its middle layers' bonds break, as few are new, and as vectors they lie within 0.42 Å of the crystal's on average. A bond that moves by over 1.2 Å counts as broken.", "known_errors": ["r²SCAN+rVV10's bare surface energies, as means over Wulff shapes, against 17 measured on oxides, nearly all by calorimetry on powders: 28% off on average (our mark is 25%), and 7 are too large in size; the changes between them are 79% off (mark 50%), and 37 of 49 go the right way. This missed our marks. The measurements disagree too: monoclinic ZrO2 has 3.45 J/m² by its heat of solution (Radha et al., 2009), and 1.93 by that of adsorbing water (Drazin and Castro, 2015).", "r²SCAN+rVV10's shifts of the outer atoms, against 18 from diffraction on TiO2, Al2O3, MgO and ZnO: 64% off on average (our mark is 40%), and 12 are too large in size; 16 of 18 have the right sign. This missed our marks.", "The crystals' ionisation energies in HSE06, one-shot or self-consistent, against 9 from photoemission on oxides and GaN: 7% off on average (our mark is 10%), and 3 are too large in size; the changes between them are 71% off (mark 50%), and 24 of 27 go the right way. This missed our marks.", "A search with twice the effort, from another seed, found a lower form, by over 0.02 J/m², in 0 of 40 bare films that keep their phase. The largest gain was 0.00 J/m², or 0% of their mean surface energy.", "The records give the forms so found, but a film with no such start may have missed as much.", "In PBEsol, Quantum ESPRESSO's energies for each area differ from VASP's by 1.1% on average, in 82 of our bare films.", "On average over the 306 of our bare Hf0.5Zr0.5O2 films that had both, one-shot HSE06 differs from self-consistent HSE06 by 0.2% in the energy for each area, +0.05 eV (+0.6%) in the ionisation energy and +0.13 eV (+2.4%) in the gap."], "thickness_at_the_crystal's_density_nm": 1.51, "r²SCAN+rVV10_phase": "Of the 80 bonds that its middle has as cut, it has broken 0, and it has made 0 new. As vectors they lie 0.03 Å from the crystal's. The coordination there is 6.8. So it keeps its phase.", "energies": {"about": "The film's energy over that of its crystal, for the area of its two faces, so it's their mean.", "surface_energy_J_per_m2": {"r²SCAN+rVV10": 2.064, "r²SCAN": 1.835, "PBEsol": 1.697, "LDA": 1.917, "one-shot HSE06": 1.715, "HSE06": 1.712, "spread_as_percent_of_the_main_value": 18}, "the_compound's_usual_phase": "monoclinic (P2₁/c)", "the_film's_energy_over_that_phase's_crystal_meV_per_cation": {"r²SCAN+rVV10": 589.1, "r²SCAN": 523.9, "PBEsol": 484.3, "LDA": 547.3, "one-shot HSE06": 489.7, "HSE06": 488.8}}, "r²SCAN+rVV10_stress": {"about": "The film's stress beyond its crystal's, as the mean of its two faces. It's positive where a face would shrink, and x is along the cell's first axis.", "surface_stress_N_per_m": {"xx": 0.76, "yy": -0.53, "xy": 0.0}}, "levels_eV": {"the_top's_vacuum_over_the_bottom's": {"r²SCAN+rVV10": 0.0, "r²SCAN": 0.0, "PBEsol": 0.0, "LDA": 0.0, "HSE06": 0.0}, "about_the_edges": "Against the vacuum beside each face. The film's own edges are its last filled and first empty levels, wherever in the film they lie. The crystal's edges are those of the bulk, placed by the mean potential at the middle layers' cations, so they leave out surface states and confinement.", "the_film's_own_edges": {"r²SCAN+rVV10": {"top": {"ionisation_energy": 7.53, "electron_affinity": 3.54}, "bottom": {"ionisation_energy": 7.53, "electron_affinity": 3.54}, "gap": 3.99}, "one-shot HSE06": {"top": {"ionisation_energy": 8.27, "electron_affinity": 3.1}, "bottom": {"ionisation_energy": 8.27, "electron_affinity": 3.1}, "gap": 5.17}, "HSE06": {"top": {"ionisation_energy": 8.25, "electron_affinity": 3.2}, "bottom": {"ionisation_energy": 8.25, "electron_affinity": 3.2}, "gap": 5.05}}, "the_crystal's_edges": {"r²SCAN+rVV10": {"top": {"ionisation_energy": 7.83, "electron_affinity": 3.57}, "bottom": {"ionisation_energy": 7.83, "electron_affinity": 3.56}, "gap": 4.27}, "one-shot HSE06": {"top": {"ionisation_energy": 8.57, "electron_affinity": 3.12}, "bottom": {"ionisation_energy": 8.56, "electron_affinity": 3.11}, "gap": 5.45}, "HSE06": {"top": {"ionisation_energy": 8.57, "electron_affinity": 3.22}, "bottom": {"ionisation_energy": 8.57, "electron_affinity": 3.22}, "gap": 5.35}}}, "r²SCAN+rVV10_structure": {"about": "Coordinations are Hoppe's effective ones, with their weighted bond lengths. An anion's charge is Bader's, with its hydrogens'. A face's anions are those down to 1.2 Å under its outer layer of cations.", "space_group_within_0.05_A": "P2_1", "its_cut_leaves_two_like_faces": true, "the_crystal": {"coordination": 6.7, "bond_A": 2.134, "bader_charge_e": 2.66, "anions": ["8 O on 3 cations at 2.09 Å, -1.31 e", "8 O on 4 cations at 2.20 Å, -1.36 e"]}, "layers_of_cations_from_the_top": {"coordination": [5.2, 6.7, 6.8, 6.8, 6.7, 5.2], "bond_A": [2.078, 2.13, 2.135, 2.135, 2.13, 2.078], "bader_charge_e": [2.57, 2.65, 2.66, 2.66, 2.65, 2.57]}, "spacings_between_them_A": [2.203, 2.798, 2.245, 2.797, 2.203], "their_changes_from_the_crystal's_percent": [-2.1, 0.2, -0.3, 0.2, -2.1], "each_face's_anions_and_any_foreign_ones_inside": {"top": ["4 O on 2 cations at 1.97 Å, -1.21 e", "4 O on 4 cations at 2.24 Å, -1.38 e"], "bottom": ["4 O on 2 cations at 1.97 Å, -1.21 e", "4 O on 4 cations at 2.24 Å, -1.38 e"]}, "cell_A": [[5.209, 0.0, 0.0], [0.0, 10.537, 0.0], [0.0, 0.0, 28.3]], "fractional_positions": {"O": "0.8135 0.0278 0.7528; 0.8135 0.5278 0.7528; 0.6728 0.7771 0.7524; 0.6728 0.2771 0.7524; 0.2637 0.5035 0.6896; 0.2637 0.0035 0.6896; 0.2390 0.7507 0.6894; 0.2390 0.2507 0.6894; 0.7452 0.9892 0.6656; 0.7452 0.4892 0.6656; 0.7583 0.7375 0.6654; 0.7583 0.2375 0.6654; 0.1562 0.9486 0.6027; 0.1561 0.4486 0.6027; 0.3403 0.6976 0.6019; 0.3403 0.1976 0.6019; 0.8425 0.6233 0.5761; 0.8425 0.1233 0.5761; 0.6534 0.8725 0.5753; 0.6534 0.3725 0.5753; 0.2603 0.5810 0.5096; 0.2603 0.0810 0.5096; 0.2424 0.8289 0.5095; 0.2424 0.3289 0.5095; 0.7424 0.0699 0.4905; 0.7424 0.5699 0.4905; 0.7602 0.8178 0.4904; 0.7602 0.3178 0.4904; 0.1532 0.0262 0.4247; 0.1532 0.5262 0.4247; 0.3422 0.7756 0.4239; 0.3422 0.2756 0.4239; 0.8403 0.2012 0.3980; 0.8403 0.7012 0.3980; 0.6562 0.9501 0.3973; 0.6562 0.4501 0.3973; 0.2582 0.1613 0.3345; 0.2582 0.6613 0.3345; 0.2451 0.9096 0.3344; 0.2451 0.4096 0.3344; 0.7389 0.1481 0.3106; 0.7389 0.6481 0.3106; 0.7636 0.3954 0.3104; 0.7636 0.8954 0.3104; 0.1727 0.1218 0.2476; 0.1727 0.6218 0.2476; 0.3133 0.3710 0.2472; 0.3133 0.8710 0.2472", "Zr": "0.9277 0.8755 0.7180; 0.9277 0.3755 0.7180; 0.4504 0.8676 0.6385; 0.4504 0.3676 0.6385; 0.9558 0.9526 0.5397; 0.9558 0.4526 0.5397; 0.4558 0.9462 0.4603; 0.4558 0.4462 0.4603; 0.9503 0.0311 0.3615; 0.9503 0.5311 0.3615; 0.4276 0.0233 0.2820; 0.4276 0.5233 0.2820", "Hf": "0.5671 0.6256 0.7147; 0.5671 0.1256 0.7147; 0.0497 0.6174 0.6385; 0.0497 0.1174 0.6385; 0.5450 0.7028 0.5396; 0.5450 0.2028 0.5396; 0.0449 0.6960 0.4604; 0.0449 0.1960 0.4604; 0.5495 0.7814 0.3615; 0.5495 0.2814 0.3615; 0.0669 0.7732 0.2853; 0.0669 0.2732 0.2853"}}, "run_times": ["a crystal's r²SCAN+rVV10 relaxation in VASP, with steps from PET-MAD (12 atoms): 255 s on 16 vCPUs (AMD EPYC).", "a search of the faces with the learned potential PET-MAD, 4 runs (36 to 72 atoms): 131 to 413 s each on 16 vCPUs (AMD EPYC, Intel Xeon).", "a film's r²SCAN+rVV10 relaxation in VASP, with steps from PET-MAD, 6 runs (36 to 72 atoms): 414 to 1,205 s each on 16 vCPUs (AMD EPYC, Intel Xeon).", "relaxations with the learned potential PET-MAD (36 atoms): 20 s on 8 vCPUs (AMD EPYC).", "a film's single points in VASP, in r²SCAN+rVV10, r²SCAN, PBEsol and the LDA, with Bader's charges by critic2 (72 atoms): 1,705 s on 16 vCPUs (AMD EPYC).", "a film's one-shot HSE06 single point in VASP, after one in r²SCAN+rVV10 (72 atoms): 1,115 s on 16 vCPUs (AMD EPYC).", "a film's HSE06 single point in VASP, after one in r²SCAN+rVV10 (72 atoms): 3,462 s on 32 vCPUs (Intel Xeon).", "a crystal's single points in VASP, in r²SCAN+rVV10, r²SCAN, PBEsol and the LDA, with Bader's charges by critic2 (24 atoms): 385 s on 8 vCPUs (Intel Xeon).", "a crystal's one-shot HSE06 single point in VASP, after one in r²SCAN+rVV10 (24 atoms): 150 s on 16 vCPUs (Intel Xeon).", "a crystal's HSE06 single point in VASP, after one in r²SCAN+rVV10, 2 runs (12 to 24 atoms): 929 to 1,132 s each on 32 vCPUs (AMD EPYC).", "a crystal's single points in VASP, in r²SCAN+rVV10, r²SCAN, PBEsol and the LDA, with Bader's charges by critic2 (12 atoms): 322 s on 16 vCPUs (AMD EPYC).", "a crystal's one-shot HSE06 single point in VASP, after one in r²SCAN+rVV10 (12 atoms): 210 s on 8 vCPUs (AMD EPYC)."]}